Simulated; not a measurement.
{"formula": "EuHCl", "space_group": "P4/nmm", "property": "dielectric response", "method": {"name": "r²SCAN finite displacements for the vibrations and the Born charges, by forces and Berry phases, and HSE06 perturbation theory for the electronic permittivity, at 0 K, in its magnetic order", "program": "dft", "known_error": "In our tests of this method on magnetic insulators in which HSE06 gave a value, most of them with a U, the electronic permittivity was typically 5% from the measured one (12 crystals, whose mean errors reached 10%), and the static one typically 7% (15, many measured at room temperature, whose mean errors reached 21%)."}, "notes": ["Perturbation theory here doesn't take r²SCAN with spin, so the electronic permittivity is HSE06's, on the same structure. In our tests HSE06's electronic permittivity was 5% below the measured one in MnO, but 20 and 51% above it in two compounds of Eu.", "The indices and the reflectance, at normal incidence, hold well below the gap and above the vibrations, and the polarisability is by Clausius and Mossotti's relation. A single permittivity is a mean over directions, and the single index and the reflectance follow from the mean electronic permittivity. The principal indices are listed lowest first, and the birefringence is their spread.", "Tensors have x along a and y in the plane of a and b, and a Born tensor is that of the atom at its site's listed position, with a row for each direction of the field.", "The listed frequencies are harmonic, at Γ and transverse, with each degenerate set given once. Stability away from Γ wasn't calculated.", "The remaining notes are on the crystal's structure and ground state.", "r²SCAN can make the volume of a compound of divalent Eu 5% too small.", "r²SCAN puts europium's filled 4f states too high, so the real gap may be much wider than r²SCAN's.", "r²SCAN can choose the wrong magnetic order, or give one to a crystal that really has none."], "caution": "Some of these results are doubtful; see the notes after them.", "structure": {"origin_choice": 2, "cell": {"a": 4.013, "c": 6.926}, "sites": [["Eu", "2c", 0.25, 0.25, 0.201], ["H", "2a", 0.75, 0.25, 0], ["Cl", "2c", 0.25, 0.25, 0.6491]], "relaxed_in": "r²SCAN", "starting_structure": "a calculated one from the Materials Project"}, "values": {"static_permittivity": 8.66, "electronic_permittivity": 3.96, "ionic_permittivity": 4.71, "refractive_index": 1.99, "principal_refractive_indices": [1.972, 1.998, 1.998], "birefringence": 0.026, "reflectance_below_the_gap": 0.11, "electronic_polarisability_Å3_per_formula_unit": 6.61, "static_permittivity_tensor": [[8.3, 0, 0], [0, 8.3, 0], [0, 0, 9.38]], "electronic_permittivity_tensor": [[3.99, 0, 0], [0, 3.99, 0], [0, 0, 3.89]], "born_charges_e": [{"site": "Eu", "mean": 2.22, "tensor": [[2.24, 0, 0], [0, 2.24, 0], [0, 0, 2.17]]}, {"site": "H", "mean": -0.89, "tensor": [[-0.91, 0, 0], [0, -0.91, 0], [0, 0, -0.84]]}, {"site": "Cl", "mean": -1.33}], "infrared_active_frequencies_cm-1": [131, 145, 805, 972], "permittivity_that_each_adds": [1.62, 2.12, 0.76, 0.21], "other_optical_frequencies_cm-1": [80, 107, 179, 186, 898, 913], "highest_polar_longitudinal_frequency_cm-1": 1050}, "ground_state": {"method": "r²SCAN", "program": "dft", "energy_above_hull_meV_per_atom": 0, "magnetic_order": "ferromagnetic"}, "notes_on_the_results": {"notes": ["Of the 4.71 that the ions add to the mean permittivity, 2.12 comes from the vibration at 145 cm⁻¹ (kinetic energy 81% Cl and 19% Eu), 1.62 from that at 131 cm⁻¹ (81% Cl and 19% Eu) and 0.76 from that at 805 cm⁻¹ (99% H). The polar vibrations' mean frequency, weighted by what each adds and taken over inverse squares, is 155 cm⁻¹.", "The lowest optical vibration's kinetic energy is 93% Eu, and the highest one's 99% H.", "Where the gap without exact exchange is narrow or closed, as it is here, HSE06's electronic permittivity can be far off.", "The structure's symmetry forbids piezoelectricity.", "For comparison, the crystal was relaxed again and calculated wholly in PBEsol, with a U of 8.8 eV on Eu. Its volume there is 1.7% smaller. Its gap on the k-mesh is then 2.88 eV. That gives a mean electronic permittivity of 4.26 and a static one of 9.14, with the lowest vibration at 80 cm⁻¹. That relaxation, and any run in PBEsol with phonons or Berry phases, count in this record's times, but not in its values."]}, "run_times": {"this_property": ["r²SCAN finite-difference Γ-point phonons with their ground state (6 atoms, 384 k-points, spin-polarised): 70 s on 16 vCPUs (AMD EPYC).", "r²SCAN single point with Berry-phase polarisation, 6 runs (6 atoms, 486 k-points, spin-polarised): 16 to 32 s each on 4 vCPUs (AMD EPYC), summing to 2.0 min.", "r²SCAN single point with Berry-phase polarisation, 3 runs (6 atoms, 486 k-points, spin-polarised): 9 to 12 s each on 16 vCPUs (AMD EPYC), summing to 32 s.", "HSE06 single point (6 atoms, 64 k-points, spin-polarised): 13 s on 16 vCPUs (AMD EPYC).", "HSE06 DFPT permittivity and Born charges with their ground state (6 atoms, 64 k-points, further k-points of its own for the field's response, spin-polarised): 1.8 min on 16 vCPUs (AMD EPYC).", "PBEsol+U single point, 2 runs (6 atoms, spin-polarised): 6 s (96 k-points) and 8 s (384 k-points) on 4 vCPUs (AMD EPYC).", "PBEsol+U relaxation (6 atoms, 96 k-points, spin-polarised, 5 steps): 9 s on 4 vCPUs (AMD EPYC).", "PBEsol+U single point with band energies, 3 runs (6 atoms, 384 k-points, spin-polarised): from 8 s (bands at 10 k-points) to 14 s (bands at 81 k-points) on 4 vCPUs (AMD EPYC), summing to 32 s.", "PBEsol+U DFPT Γ-point phonons, permittivity and Born charges with their ground state (6 atoms, 128 k-points, further k-points of its own for the field's response, spin-polarised): 18 s on 16 vCPUs (AMD EPYC).", "Together these used 76 vCPU-minutes."]}}